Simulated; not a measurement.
{"property": "binding energies and charge levels of a defect pair", "host": "rutile SnO₂", "formula": "SnO2", "space_group": "P4_2/mnm", "defect": "Ga on a site of Sn next to Sb on a site of Sn", "symbol": "Ga_Sn–Sb_Sn", "method": "The defects' values and the gaps are calculated by DFT, and not measured. The main ones are the hybrid HSE06's, with PBE0's and r²SCAN's beside them where those were obtained. The program is the DFT code, a plane-wave PAW code, at 420 eV, with one mean-value k-point in each supercell. In every functional the cell is held at r²SCAN's lattice, and the host's sites and the distances between them are r²SCAN's. At each charge r²SCAN relaxed many starts in the small cell (sites, bonds made or broken, spins and random moves), and the best of those in the main cell. HSE06 then relaxed the best few at the charges that might be stable, with further starts where a carrier might settle on one atom. PBE0, whose gap is wider, relaxed HSE06's lowest states again. Charged cells have Kumagai and Oba's correction (Phys. Rev. B 89, 195205), by our own code, with the static permittivity. Band edges are the perfect crystal's in the same functional, a hybrid's from a coarse mesh plus r²SCAN's change to a fine one, and they aren't shifted to the measured gap. As a check of the size, r²SCAN's lowest structures were relaxed again in the large cell. There is no spin–orbit coupling, dispersion term or vibrational energy. Each run's spin is collinear and fixed. Open shells with no net spin were tried only on dangling bonds in a covalent crystal, or where some moments had turned over by themselves. Holes on separate anions were mostly tried only with parallel spins, so their net spin is undecided.", "known_error": "Against 60 measured levels of pairs, most of them in Si and none a deep one in an oxide, this method's HSE06 missed by 0.09 eV on average and by at most 0.42, so close levels or spins may be in the wrong order, and 14 of the 60 came out metastable or at or beyond a band's edge. Against 18 measured binding energies HSE06 missed by 0.21 eV on average and by at most 0.74, nearly always binding too strongly. Other functionals' values weren't checked against measurements. Levels in wide-gap oxides and nitrides are probably less sure, since they move with the share of exact exchange. The large cell moved about 95% of r²SCAN's levels and bindings by 0.09 eV or less, though it tends to move a layered host's further. Searching 61 defects again, with three times the random moves, found a lower state in HSE06 for 5 of them, by 0.2 to 0.5 eV, and at 7 of 183 stable charges.", "definitions": "The two parts are nearest neighbours of their kinds of site, and an interstitial lies beside its partner or on an atom beside it. A binding energy is the separate parts' energy less the pair's, so it's positive where they attract. At a fixed charge the parts share it in the cheapest way that their counted states allow, which may leave a hole (h⁺) or an electron (e⁻) to the crystal. At a given Fermi level each has its own stable charge, and electrons come and go at that level. A neutral defect is the lowest of its neutral state and its charged ones with their carriers given to the crystal, at the band's edge or self-trapped. Each charge has the lowest sites, shape and spin that were found for it, so a level may join states on unlike sites. Levels are thermodynamic. Stable charges, structures and unlabelled values are HSE06's. A level at or just beyond an edge is of a localised state, and may lie inside the real gap, above all where HSE06's is too narrow. Another functional's values are for the same charges, from its own valence band, and may lie outside its own gap. They're left out where no such state was obtained in it, or its lowest isn't counted. A state isn't counted if a carrier has over 30% of its weight spread on the far half of the atoms, so shallow, hydrogen-like levels are missing, and such a donor or acceptor shows as charged across the gap. Nor is one in which the host breaks down at an extreme charge, by joining its anions with more holes than the parts bring or by further atoms leaving their sites, though most that have a milder charge's shape do count, as do most pairs with v_O at +2. Such states weren't searched in full. A state's energy is its cell's less the perfect cell's, with its electrons exchanged at the valence band's top and no reservoir for its atoms. Its nearest atoms are in Å from its middle. An atom's moment is the spin in its share of the cell, which can be a neighbour's dangling bond's. A small v is a vacancy.", "notes_with_values_in_HSE06_unless_they_name_another_method": [], "band_gap_eV": {"HSE06": 2.84, "PBE0": 3.55, "r2SCAN": 1.77}, "binding_energies": {"at_fixed_charge": [{"reaction": "Ga_Sn(+1) + Sb_Sn(+1) → Ga_Sn–Sb_Sn(+2)", "binding_eV": {"HSE06": -0.19, "PBE0": -0.19}}, {"reaction": "Ga_Sn(0) + Sb_Sn(+1) → Ga_Sn–Sb_Sn(+1)", "binding_eV": {"HSE06": 0.15, "PBE0": 0.15}}, {"reaction": "Ga_Sn(-1) + Sb_Sn(+1) → Ga_Sn–Sb_Sn(0)", "binding_eV": {"HSE06": 0.46, "PBE0": 0.46, "r2SCAN": 0.46, "r2SCAN_in_the_large_cell": 0.46}}], "by_fermi_level_in_HSE06": [{"fermi_level": "the valence band's top", "reaction": "Ga_Sn(+1) + Sb_Sn(+1) → Ga_Sn–Sb_Sn(+2)", "binding_eV": {"HSE06": -0.19}}, {"fermi_level": "mid-gap", "reaction": "Ga_Sn(-1) + Sb_Sn(+1) → Ga_Sn–Sb_Sn(0)", "binding_eV": {"HSE06": 0.46}}, {"fermi_level": "the conduction band's bottom", "reaction": "Ga_Sn(-1) + Sb_Sn(+1) → Ga_Sn–Sb_Sn(0)", "binding_eV": {"HSE06": 0.46}}], "between_neutral_defects_in_HSE06": {"binding_eV": {"HSE06": 2.62}, "with_their_carriers_in_the_crystal": ["Sb_Sn(+1)"]}, "further_apart_in_r2SCAN": {"charge": 0, "about": "Some pairings beyond nearest neighbours, on the nearest pair's kinds of site, each relaxed once at its spin, with no search. A negative energy means that it's bound more strongly.", "pairings": [{"sites_apart_Å": 4.76, "energy_above_the_nearest_pair_eV": {"r2SCAN": 0.17}}]}}, "stable_charges_in_HSE06": [2, 1, 0], "charge_transition_levels": [{"transition": "(+2/+1)", "above_valence_band_eV": {"HSE06": 0.02, "PBE0": 0.41}, "below_conduction_band_in_HSE06_eV": 2.82}, {"transition": "(+1/0)", "above_valence_band_eV": {"HSE06": 0.37, "PBE0": 0.76}, "below_conduction_band_in_HSE06_eV": 2.47}], "parts_alone": {"Ga_Sn": {"stable_charges_in_HSE06": [1, 0, -1], "charge_transition_levels": [{"transition": "(+1/0)", "above_valence_band_eV": {"HSE06": 0.36, "PBE0": 0.75}, "below_conduction_band_in_HSE06_eV": 2.48}, {"transition": "(0/-1)", "above_valence_band_eV": {"HSE06": 0.68, "PBE0": 1.08, "r2SCAN": 0.15, "r2SCAN_in_the_large_cell": 0.14}, "below_conduction_band_in_HSE06_eV": 2.16}]}, "Sb_Sn": {"stable_charges_in_HSE06": [1], "charge_transition_levels": []}}, "states": [{"method": "HSE06", "charge": 2, "stable_for_fermi_levels_eV": [0.0, 0.02], "net_spin_μB": 2, "structure": "One Ga lies on a 6-fold site of Sn, with 6 O at 1.90 to 2.19 Å. One Sb lies on a 6-fold site of Sn, with 6 O at 1.99 to 2.00 Å. Those two atoms are 3.51 Å apart. Its largest moments, in μB, are 0.91 on O and 0.90 on O.", "energy_eV": {"HSE06": 1784.871}, "of_which_Kumagai_Oba_correction_eV": 0.392, "nearest_atoms": ["Ga 1.10 1.10 -0.80", "Sb -1.10 -1.10 0.80", "O 0.35 0.35 -2.38", "O 0.32 0.31 0.79", "O -0.08 2.68 -0.79", "O 2.70 -0.06 -0.79", "O -2.50 -2.52 0.81", "O -0.20 -2.00 -0.73", "O -2.00 -0.20 -0.73", "O -0.18 -1.99 2.34", "O -2.00 -0.19 2.34", "O 2.18 2.18 0.73", "O 2.20 2.21 -2.34"], "next_state_found": {"method": "HSE06", "higher_by_eV": {"HSE06": 0.06}, "net_spin_μB": 2, "structure": "One Ga lies on a 6-fold site of Sn, with 6 O at 1.88 to 2.19 Å. One Sb lies on a 6-fold site of Sn, with 6 O at 1.99 to 2.00 Å. Those two atoms are 3.57 Å apart. Its largest moments, in μB, are 0.92 on O and 0.92 on O."}}, {"method": "HSE06", "charge": 1, "stable_for_fermi_levels_eV": [0.02, 0.37], "net_spin_μB": 1, "structure": "One Ga lies on a 6-fold site of Sn, with 6 O at 1.96 to 2.16 Å. One Sb lies on a 6-fold site of Sn, with 6 O at 1.97 to 2.01 Å. Those two atoms are 3.10 Å apart. Its largest moments, in μB, are 0.90 on O.", "energy_eV": {"HSE06": 1784.889}, "of_which_Kumagai_Oba_correction_eV": 0.051, "nearest_atoms": ["Ga 0.05 -0.05 -1.55", "Sb -0.05 0.05 1.55", "O 0.86 -0.86 0.04", "O -0.93 0.93 0.02", "O 0.85 -0.86 -3.17", "O -1.45 -1.34 -1.63", "O 1.33 1.46 -1.63", "O 1.36 1.47 1.58", "O -1.46 -1.36 1.59", "O -0.95 0.95 3.11", "O 0.85 -0.85 3.10", "O -0.97 0.98 -3.15"], "next_state_found": {"method": "HSE06", "higher_by_eV": {"HSE06": 0.04}, "net_spin_μB": 1, "structure": "One Ga lies on a 6-fold site of Sn, with 6 O at 1.89 to 2.18 Å. One Sb lies on a 6-fold site of Sn, with 6 O at 1.98 to 2.02 Å. Those two atoms are 3.17 Å apart. Its largest moments, in μB, are 0.90 on O."}}, {"method": "HSE06", "charge": 0, "stable_for_fermi_levels_eV": [0.37, 2.84], "net_spin_μB": 0, "structure": "One Ga lies on a 6-fold site of Sn, with 6 O at 1.99 to 2.08 Å. One Sb lies on a 6-fold site of Sn, with 6 O at 1.98 to 2.02 Å. Those two atoms are 3.18 Å apart.", "energy_eV": {"HSE06": 1785.255}, "of_which_Kumagai_Oba_correction_eV": 0, "nearest_atoms": ["Ga 0.00 0.00 -1.59", "Sb 0.00 0.00 1.59", "O 0.89 -0.89 0.07", "O -0.89 0.90 0.07", "O -0.91 0.91 -3.11", "O 0.91 -0.91 -3.11", "O 1.42 1.41 1.64", "O -1.42 -1.41 1.64", "O -1.42 -1.42 -1.55", "O 1.42 1.42 -1.55", "O -0.90 0.90 3.16", "O 0.90 -0.90 3.16"], "next_state_found": {"method": "HSE06", "higher_by_eV": {"HSE06": 0.07}, "net_spin_μB": 0, "structure": "One Ga lies on a 6-fold site of Sn, with 6 O at 1.99 to 2.11 Å. One Sb lies on a 6-fold site of Sn, with 6 O at 1.97 to 2.02 Å. Those two atoms are 3.72 Å apart."}}], "search": {"charges_tried": [-2, -1, 0, 1, 2], "r2SCAN_relaxations_in_the_small_cell": 231, "r2SCAN_relaxations_in_the_main_cell": 15, "HSE06_relaxations": 15}, "host_crystal": {"lattice": "relaxed in r²SCAN", "primitive_cell_Å": ["0.0000 0.0000 3.2003", "4.7600 0.0000 0.0000", "0.0000 4.7600 0.0000"], "atoms_Å": ["Sn 0.0000 0.0000 0.0000", "Sn 2.3800 2.3800 1.6002", "O 1.4560 1.4560 0.0000", "O 3.3040 3.3040 0.0000", "O 0.9240 3.8361 1.6002", "O 3.8361 0.9240 1.6002"], "static_permittivity_in_r2SCAN_xx_yy_zz": [11.9, 11.9, 9.6], "supercells": {"small": {"atoms": 72, "nearest_image_Å": 9.6}, "main": {"atoms": 120, "nearest_image_Å": 12.4, "matrix": [[-2, 2, -1], [2, -1, -2], [-2, -2, 1]], "k_point": [0.188, -0.23, 0.25]}, "large": {"atoms": 288, "nearest_image_Å": 16.5}}}, "run_times": ["search of many r²SCAN relaxations, four at a time, in the small cell, 8 runs (72 atoms): 363 to 1,164 s each on 16 vCPUs (AMD EPYC).", "r²SCAN relaxation, in the main cell, 18 runs: 37 to 132 s each on 8 vCPUs (AMD EPYC, Intel Xeon).", "HSE06 band edges, in the primitive cell (6 atoms): 9 s on 32 vCPUs (AMD EPYC).", "r²SCAN band edges, in the primitive cell, 2 runs (6 atoms): 8 s each on 32 vCPUs (AMD EPYC).", "HSE06 relaxation, in the main cell, 16 runs: 6 to 23 s each on one H100.", "r²SCAN relaxation, in the large cell, 3 runs: 4 to 8 s each on one H100.", "PBE0 relaxation, in the main cell, 4 runs: 5 to 9 s each on one H100.", "PBE0 band edges, in the primitive cell (6 atoms): 8 s on 32 vCPUs (AMD EPYC)."]}